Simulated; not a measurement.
{"formula": "Nb3Se4S2", "space_group": "P3m1", "property": "relaxed structure and formation energy", "method": {"name": "r²SCAN+rVV10", "program": "dft", "known_error": "On layered crystals in our tests, it missed measured formation enthalpies by 0.08 eV per atom and volumes by 1.9% on average. Its competing phases and elements may have used one too. Put on one zero, their energies agreed within 0.13 meV per atom in nine of ten, but about one magnetic run in fifty ended in another state."}, "notes": ["A learned potential took the relaxation's first steps, and DFT finished it. No distortion of lower symmetry was looked for, except any that an order of spins or orbitals brings, so the crystal may be unstable against one.", "The hull is built from a list of measured and predicted phases of these elements, in the same method. Most of those were relaxed by a learned potential and then loosely by DFT, which in a few left the potential's cell as it was.", "In our tests the cohesive energies of 22 transition metals missed by 0.4 eV per atom on average, and a compound carries its elements' errors in proportion.", "The states at the Fermi level are averaged over about 0.1 eV.", "A label such as Nb1 counts that element's sites, in the structure's order.", "The formation energy is relative to bcc Nb, trigonal Se and orthorhombic S₈.", "Our list of phases has no other structure of this formula, so none was compared.", "r²SCAN+rVV10 can give a metal moments that are too large, or that the real one lacks, and can choose the wrong order."], "caution": "Some of these results are doubtful; see the notes after them.", "values": {"formation_energy_eV_per_atom": -1.062, "energy_above_hull_meV_per_atom": 26, "cohesive_energy_eV_per_atom": 5.2, "band_gap_eV": 0.0, "states_at_fermi_level_per_eV_per_atom": 0.37, "unenhanced_sommerfeld_coefficient_mJ_per_K2_per_mol_of_atoms": 0.87, "density_g_per_cm3": 5.48, "volume_Å3_per_atom": 22.2, "magnetic_order": "ferromagnetic", "kind_of_order_is_decided_in_this_method": false, "net_moment_μB_per_formula_unit": 2.52, "dimensions_of_bonding": 2, "is_polar": true, "nearest_neighbours_Å": {"Nb–S": 2.5, "Nb–Se": 2.6}, "neighbours": {"Nb1 and Nb3": "6 Se at 2.60 Å and 6 Nb at 3.43 Å [NbSe₆ trigonal prism]", "Nb2": "6 S at 2.50 Å and 6 Nb at 3.43 Å [NbS₆ trigonal prism]", "Se1, Se2, Se3 and Se4": "3 Nb at 2.60 Å", "S1 and S2": "3 Nb at 2.50 Å"}, "lowest_mixture_of_other_formulas": [{"formula": "NbSe2", "space_group": "P6_3/mmc", "share_of_atoms": 0.467, "formation_energy_eV_per_atom": -1.009, "structure_is_from": "the Materials Project"}, {"formula": "Nb3S5", "space_group": "P1", "share_of_atoms": 0.356, "formation_energy_eV_per_atom": -1.335, "structure_is_from": "the Materials Project"}, {"formula": "NbSe3", "space_group": "P2_1/m", "share_of_atoms": 0.178, "formation_energy_eV_per_atom": -0.801, "structure_is_from": "the Materials Project"}], "energy_above_that_mixture_meV_per_atom": 26}, "structure": {"cell": {"a": 3.426, "c": 19.647}, "sites": [["Nb", "1a", 0, 0, 0], ["Nb", "1a", 0, 0, 0.3461], ["Nb", "1b", "1/3", "2/3", 0.6673], ["Se", "1a", 0, 0, 0.5817], ["Se", "1a", 0, 0, 0.753], ["Se", "1b", "1/3", "2/3", 0.0856], ["Se", "1b", "1/3", "2/3", 0.9142], ["S", "1b", "1/3", "2/3", 0.2682], ["S", "1b", "1/3", "2/3", 0.4241]], "relaxed_in": "r²SCAN+rVV10", "before_relaxation": {"source": "a calculated one from the Alexandria database", "space_group": "P3m1", "cell": {"a": 3.44, "c": 21.276}, "sites": [["Nb", "1a", 0, 0, 0], ["Nb", "1a", 0, 0, 0.3449], ["Nb", "1b", "1/3", "2/3", 0.6662], ["Se", "1a", 0, 0, 0.5865], ["Se", "1a", 0, 0, 0.7462], ["Se", "1b", "1/3", "2/3", 0.0798], ["Se", "1b", "1/3", "2/3", 0.9201], ["S", "1b", "1/3", "2/3", 0.2726], ["S", "1b", "1/3", "2/3", 0.4174]]}}, "notes_on_the_results": {"notes": ["Through their 6 Se, Nb1 and Nb3 each share edges with 6 Nb. Through its 6 S, Nb2 shares edges with 6 Nb.", "The strongest bonds, judged by their lengths, form layers, and the shortest contact between those is Se–S at 3.59 Å.", "The magnetic order is undecided, since the lowest states are too close to rank with confidence."]}, "run_times": {"relaxation_and_ground_state": ["The learned potential PET-MAD, first guess at the structure, which DFT may not use (9 atoms): 13 s on 4 vCPUs (AMD EPYC).", "r²SCAN+rVV10 single point, 2 runs (9 atoms): 19 s (288 k-points, light settings) and 20 s (98 k-points, spin-polarised) on 4 vCPUs (AMD EPYC).", "r²SCAN+rVV10 single point, 22 runs (spin-polarised, light settings): from 9 s (9 atoms, 288 k-points) to 59 s (36 atoms, 72 k-points) on 16 vCPUs, summing to 7.4 min.", "r²SCAN+rVV10 relaxation, 4 runs (spin-polarised): from 26 s (9 atoms, 242 k-points, 6 steps) to 47 s (18 atoms, 225 k-points, 5 steps) on 16 vCPUs (AMD EPYC), summing to 2.2 min.", "r²SCAN+rVV10 single point with band energies, 2 runs (9 atoms, 450 k-points, spin-polarised): 24 s (bands at 41 k-points) and 34 s (bands at 168 k-points) on 16 vCPUs (AMD EPYC).", "Together these used 2.9 vCPU-hours."]}}